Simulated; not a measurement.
{"formula": "YPt4Ga6", "space_group": "P-6m2", "property": "relaxed structure and formation energy", "method": {"name": "r²SCAN", "program": "our DFT code", "known_error": "On alloys and other crystals with few anions or none in our tests, it missed measured formation enthalpies by 0.05 eV per atom and volumes by 1.5% on average. Its competing phases and elements may have used any of our builds. Put on one zero, their energies agreed within 0.13 meV per atom in nine of ten, but about one magnetic run in fifty ended in another state."}, "notes": ["A learned potential took the relaxation's first steps, and DFT finished it. No distortion of lower symmetry was looked for, except any that an order of spins or orbitals brings, so the crystal may be unstable against one.", "The values with spin–orbit coupling rest on a further run, with no atom moved. All the others leave it out. In our tests on six compounds, our DFT code and VASP differed by 0.01 eV per atom on average in the coupling's effect on the formation energy.", "The hull is built from a list of measured and predicted phases of these elements, in the same method. Most of those were relaxed by a learned potential and then loosely by DFT, which in a few left the potential's cell as it was.", "In our tests the cohesive energies of 22 transition metals missed by 0.4 eV per atom on average, and a compound carries its elements' errors in proportion.", "The states at the Fermi level are averaged over about 0.1 eV.", "A label such as Pt1 counts that element's sites, in the structure's order.", "The formation energy is relative to hcp Y (ferromagnetic in r²SCAN, unlike the real metal; the moments lower that metal by about 40 meV per Y atom), fcc Pt and α-Ga.", "Our list of phases has no other structure of this formula, so none was compared."], "structure": {"cell": {"a": 7.423, "c": 3.89}, "sites": [["Y", "1a", 0, 0, 0], ["Pt", "1c", "1/3", "2/3", 0], ["Pt", "3k", 0.8005, 0.1995, 0.5], ["Ga", "3j", 0.5309, 0.4691, 0], ["Ga", "3k", 0.1943, 0.8057, 0.5]], "relaxed_in": "r²SCAN", "before_relaxation": {"source": "a calculated one from the Alexandria database", "space_group": "P-6m2", "cell": {"a": 7.636, "c": 3.782}, "sites": [["Y", "1a", 0, 0, 0], ["Pt", "1c", "1/3", "2/3", 0], ["Pt", "3k", 0.8031, 0.1969, 0.5], ["Ga", "3j", 0.5295, 0.4705, 0], ["Ga", "3k", 0.1926, 0.8074, 0.5]]}}, "values": {"formation_energy_eV_per_atom": -0.808, "energy_above_hull_meV_per_atom": 14, "cohesive_energy_eV_per_atom": 4.8, "band_gap_eV": 0.0, "states_at_fermi_level_per_eV_per_atom": 0.35, "unenhanced_sommerfeld_coefficient_mJ_per_K2_per_mol_of_atoms": 0.83, "density_g_per_cm3": 11.52, "volume_Å3_per_atom": 16.87, "magnetic_order": "none", "formation_energy_with_spin_orbit_eV_per_atom": -0.792, "band_gap_with_spin_orbit_eV": 0.0, "states_at_fermi_level_with_spin_orbit_per_eV_per_atom": 0.36, "dimensions_of_bonding": 3, "is_polar": false, "nearest_neighbours_Å": {"Pt–Ga": 2.53, "Y–Ga": 3.17}, "neighbours": {"Y": "6 Ga at 3.17 Å and 6 Pt at 3.22 Å", "Pt1": "9 Ga (3 at 2.54 and 6 at 2.64 Å) [tricapped trigonal prism]", "Pt2": "6 Ga (2 at 2.53 and 4 at 2.60 Å), 2 Pt at 2.98 Å and 2 Y at 3.22 Å", "Ga1": "5 Pt (1 at 2.54 and 4 at 2.60 Å) and 6 Ga (4 at 2.98 and 2 at 3.02 Å)", "Ga2": "4 Pt (2 at 2.53 and 2 at 2.64 Å), 6 Ga (4 at 2.98 and 2 at 3.10 Å) and 2 Y at 3.17 Å"}, "shortest_distances_of_other_pairs_Å": {"Y–Y": 3.89}, "lowest_mixture_of_other_formulas": [{"formula": "PtGa2", "space_group": "Fm-3m", "share_of_atoms": 0.614, "formation_energy_eV_per_atom": -0.63, "structure_is_from": "the Materials Project"}, {"formula": "Y4Pt7Ga6", "space_group": "Im-3m", "share_of_atoms": 0.386, "formation_energy_eV_per_atom": -1.127, "structure_is_from": "our own calculations"}], "energy_above_that_mixture_meV_per_atom": 14}, "notes_on_the_results": {"notes": ["The relaxed crystal is itself among the listed phases, one from Alexandria.", "No lower state came from starting with parallel spins."]}, "run_times": {"relaxation_and_ground_state": ["The learned potential PET-MAD, first guess at the structure, which DFT may not use (11 atoms): 17 s on 4 vCPUs (Intel Xeon).", "Our DFT code, r²SCAN single point, 5 runs (11 atoms): from 15 s (225 k-points, light settings) to 34 s (637 k-points) on 4 vCPUs (AMD EPYC), summing to 1.9 min.", "Our DFT code, r²SCAN relaxation, 2 runs (11 atoms): 15 s (250 k-points, 7 steps) and 24 s (637 k-points, 6 steps) on 16 vCPUs (AMD EPYC).", "Our DFT code, r²SCAN single point with band energies (11 atoms, 270 k-points, bands at 128 k-points): 16 s on 16 vCPUs (AMD EPYC).", "Our DFT code, r²SCAN single point with density of states (11 atoms, 128 k-points, 1,024-point k-mesh for the density of states): 34 s on 4 vCPUs (AMD EPYC).", "Our DFT code, r²SCAN+SOC single point with density of states (11 atoms, 128 k-points, 1,024-point k-mesh for the density of states): 27 s on 16 vCPUs (AMD EPYC).", "Together these used 33 vCPU-minutes."]}}